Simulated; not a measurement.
{"formula": "Y3NiAu", "space_group": "C2/m", "property": "plasma frequency and Fermi velocity", "method": {"name": "r²SCAN", "program": "The DFT code and BoltzTraP2 26.3.1", "known_error": "In our tests on 28 metals, its plasma frequencies missed the measured ones by 13% in the median and were mostly too high, most of all in the magnets Fe and FeSn, at 1.7 and 2.6 times the measured."}, "notes": ["BoltzTraP2 interpolated the bands from 1784 irreducible k-points. The sums over the Fermi surface are at 300 K, without spin–orbit coupling. The plasma frequency is Drude's, unscreened. All electrons are taken to have one mean free path λ, which isn't calculated. Correlations that make electrons heavier are left out.", "These are the figures of the magnetic order that is given, and can change much with that order."], "caution": "The crystal's structure or ground state is in some doubt; see the notes after the results.", "structure": {"cell": {"a": 10.052, "b": 6.466, "c": 8.316, "beta": 116.01}, "sites": [["Y", "4i", 0.0243, 0, 0.2265], ["Y", "4i", 0.2892, 0, 0.6709], ["Y", "4i", 0.3225, 0, 0.1382], ["Ni", "4g", 0, 0.3111, 0], ["Au", "4h", 0, 0.2786, 0.5]], "relaxed_in": "r²SCAN", "starting_structure": "a calculated one from the Alexandria database"}, "values": {"plasma_frequency_eV": 2.74, "rms_fermi_velocity_1e5_m_per_s": 2.72, "resistivity_times_mean_free_path_1e-16_ohm_m2": 19.5, "lowest_plasma_frequency_eV": 2.27, "highest_plasma_frequency_eV": 3.25, "resistivity_times_mean_free_path_along_best_axis_1e-16_ohm_m2": 15.5, "resistivity_times_mean_free_path_along_worst_axis_1e-16_ohm_m2": 27.8, "spin_polarisation_of_current_percent": -4}, "ground_state": {"method": "r²SCAN", "program": "dft", "energy_above_hull_meV_per_atom": 114, "magnetic_order": "ferromagnetic", "kind_of_order_is_decided_in_this_method": false}, "notes_on_the_results": {"notes": ["The plasma frequency is 3.25 eV along b, 2.61 at 10° from the normal to the bc plane and 2.27 at 10° from c, with a root mean square of 2.74.", "The resistivity times λ is 15.5 × 10⁻¹⁶ Ω m² along b, 18.8 at 10° from the normal to the bc plane and 27.8 at 10° from c, with a harmonic mean of 19.5.", "The mean plasma frequency is 1.90 eV for the majority spin and 1.97 eV for the minority spin, which add in squares. In these sums the two spins have 0.52 and 0.42 states per eV and atom, with root-mean-square velocities of 2.54 and 2.93 × 10⁵ m/s. With one relaxation time, the current's spin polarisation is 4%, in favour of the minority spin.", "The remaining notes are on the crystal's structure and ground state.", "The magnetic order is undecided, since a rougher run with opposed spins, which are slight within the atomic spheres, ended near or below parallel spins and wasn't followed up. DFT often gives a metal weak moments that the real one lacks, so this one's may not be real."]}, "run_times": {"this_property": ["r²SCAN single point with band energies, 9 runs (10 atoms, 405 k-points, spin-polarised): from 34 s (bands at 85 k-points) to 93 s (bands at 320 k-points) on 16 vCPUs (AMD EPYC), summing to 8.5 min.", "BoltzTraP2, band interpolation and Boltzmann transport, 4 runs (10 atoms, 16 bands): from 6 s (608 irreducible k-points) to 17 s (1,784 irreducible k-points) on 4 vCPUs (Intel Xeon), summing to 39 s.", "Together these used 2.3 vCPU-hours."]}}